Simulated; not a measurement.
{"formula": "Sr2ZnInO5", "space_group": "Cmc2_1", "property": "band gap", "method": {"name": "HSE06, without phonons or spin–orbit coupling", "program": "dft", "known_error": "We have no test on such magnets, and in our tests on 44 magnetic insulators of 3d metals HSE06 missed the measured gap by 0.7 eV on average."}, "notes": ["The least direct gap is taken within one spin.", "HSE06's band edges were sought on its k-mesh, at points where the ground state's bands lie at or near their edges, and where its own levels pointed to a narrower gap. So a place that symmetry doesn't fix is usually taken from those bands, and is only rough.", "HSE06 with spin–orbit coupling isn't set up here for magnets.", "Spin–orbit coupling, which is left out, may change this gap.", "Coordinates of k are in the reciprocal axes of the conventional cell.", "The remaining notes are on the crystal's structure and ground state.", "r²SCAN can choose the wrong magnetic order, or give one to a crystal that really has none."], "caution": "The crystal's structure or ground state is in some doubt; see the notes after the results.", "values": {"band_gap_eV": 1.69, "gap_type": "indirect, but nearly direct", "valence_top_at": "near k = (0, 0.67, 0)", "conduction_bottom_at": "zone-boundary point k = (0, 1, 0)", "least_direct_gap_eV": 1.7, "least_direct_gap_at": "near k = (0, 0.67, 0)", "band_gap_with_spin_orbit_eV": null, "sizes_of_the_largest_moments_within_atomic_spheres_μB": {"O": 0.54}}, "structure": {"cell": {"a": 3.423, "b": 13.757, "c": 10.379}, "sites": [["Sr", "4a", 0, 0.1191, 0], ["Sr", "4a", 0, 0.1303, 0.3854], ["Zn", "4a", 0, 0.4903, 0.2047], ["In", "4a", 0, 0.2006, 0.6751], ["O", "4a", 0, 0.0445, 0.6332], ["O", "4a", 0, 0.295, 0.0377], ["O", "4a", 0, 0.3202, 0.3162], ["O", "4a", 0, 0.3569, 0.6946], ["O", "4a", 0, 0.4873, 0.3944]], "relaxed_in": "r²SCAN", "starting_structure": "a calculated one from the Alexandria database"}, "ground_state": {"method": "r²SCAN", "program": "dft", "energy_above_hull_meV_per_atom": 97, "band_gap_eV": 0.55, "magnetic_order": "ferromagnetic", "kind_of_order_is_decided_in_this_method": false}, "notes_on_the_results": {"notes": ["At their nearest, the two edges' k-points lie 0.15 Å⁻¹ apart.", "Both edges belong to the minority spin.", "The remaining notes are on the crystal's structure and ground state.", "The magnetic order is undecided, since the lowest states are too close to rank with confidence.", "The gap depends on the order: in r²SCAN and on the same k-points, another state, with opposed spins and no net moment, has a gap that is 0.16 eV wider."]}, "run_times": {"this_property": ["HSE06 single point with band energies (18 atoms, 24 k-points, bands at 5 k-points, spin-polarised): 57 s on 16 vCPUs (AMD EPYC)."]}}